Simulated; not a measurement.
{"formula": "Cd(OH)F", "space_group": "P2_12_12_1", "property": "a calculation that gave no result", "of": {"calculation": "Bader's analysis"}, "method": {"name": "Bader's analysis, for the crystal as relaxed in r²SCAN", "program": "dft"}, "notes": ["The remaining notes are on the crystal's structure and ground state.", "The gap in r²SCAN is typically 20 to 30% too narrow, by our tests."], "structure": {"cell": {"a": 4.815, "b": 5.556, "c": 6.855}, "sites": [["Cd", "4a", 0.2352, 0.0148, 0.1259], ["O", "4a", 0.0108, 0.3751, 0.1217], ["H", "4a", 0.1717, 0.4823, 0.1179], ["F", "4a", 0.0263, 0.3474, 0.6256]], "relaxed_in": "r²SCAN", "starting_structure": "a calculated one from the Open Quantum Materials Database"}, "ground_state": {"method": "r²SCAN", "program": "dft", "energy_above_hull_meV_per_atom": 0, "magnetic_order": "none"}, "notes_on_the_results": {"notes": ["The DFT code has no result, since this run didn't finish."]}, "run_times": {"this_calculation": ["r²SCAN single point with Bader charges, stopped by an error, 3 runs (16 atoms, 200 k-points): 55 to 62 s each on 16 vCPUs (AMD EPYC), summing to 3.0 min."]}}